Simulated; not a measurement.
{"formula": "HfTa2Mo", "space_group": "Immm", "property": "electric field gradients and quadrupole couplings", "method": {"name": "r²SCAN", "program": "dft", "known_error": "In our tests on 74 crystals, 83 quadrupole couplings of various elements lay typically 10% from the measured ones, and within 25% four times in five, though small ones can be far off."}, "notes": ["The gradients are for atoms at rest. Vzz is the tensor's principal value of largest size. A coupling is the size of eQVzz/h, for the isotope's tabulated quadrupole moment Q (Stone, IAEA, INDC(NDS)-0833, 2021).", "Spin–orbit coupling is left out, which can move the gradients at and beside Hf and Ta. In our tests it moved some heavy elements' by next to nothing, and Bi's in Bi₂Se₃ by over half."], "caution": "Some of these results are doubtful; see the notes after them.", "structure": {"cell": {"a": 3.282, "b": 4.731, "c": 9.406}, "sites": [["Hf", "2a", 0, 0, 0], ["Ta", "4j", 0.5, 0, 0.2691], ["Mo", "2c", 0.5, 0.5, 0]], "relaxed_in": "r²SCAN", "starting_structure": "a calculated one from the Alexandria database"}, "values": {"sites": {"Hf": {"Vzz_1e21_V_per_m2": 10.8, "asymmetry": 0.82, "Vzz_axis": "along a", "isotope": "177Hf", "quadrupole_coupling_size_MHz": 883, "highest_NQR_line_MHz": 176}, "Ta": {"Vzz_1e21_V_per_m2": 4.12, "asymmetry": 0.77, "isotope": "181Ta", "quadrupole_coupling_size_MHz": 316, "highest_NQR_line_MHz": 63.5}, "Mo": {"Vzz_1e21_V_per_m2": -4.08, "asymmetry": 0.84, "isotope": "95Mo", "quadrupole_coupling_size_MHz": 2.17, "highest_NQR_line_MHz": 0.59}}}, "ground_state": {"method": "r²SCAN", "program": "dft", "energy_above_hull_meV_per_atom": 58, "magnetic_order": "none"}, "notes_on_the_results": {"notes": ["At Ta and Mo, a coarser mesh of k-points may change the gradient by up to a quarter, or by 0.04 × 10²¹ V/m² where it is small.", "Where the asymmetry is near 1, Vzz's sign and axis say little."]}, "run_times": {"this_property": ["r²SCAN single point with electric field gradients, 2 runs (4 atoms): 11 s (5,184 k-points) and 38 s (13,824 k-points) on 16 vCPUs."]}}